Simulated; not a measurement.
{"formula": "RbSrPO4", "space_group": "Pnma", "property": "relaxed structure and formation energy", "method": {"name": "r²SCAN", "program": "dft", "known_error": "On oxides and halides in our tests, it missed measured formation enthalpies by 0.07 eV per atom and volumes by 1% on average. Its competing phases and elements may have used any of our builds. Put on one zero, their energies agreed within 0.13 meV per atom in nine of ten, but about one magnetic run in fifty ended in another state."}, "notes": ["The hull is built from a list of measured and predicted phases of these elements, in the same method. Most of those were relaxed by a learned potential and then loosely by DFT, which in a few left the potential's cell as it was.", "A label such as O1 counts that element's sites, in the structure's order.", "The formation energy is relative to bcc Rb, fcc Sr (ferromagnetic in r²SCAN, unlike the real metal; the moments lower that metal by about 8 meV per Sr atom), black P (measured enthalpies usually start from red P or else from white P, which lies higher) and O₂ molecules.", "The gap in r²SCAN is typically 20 to 30% too narrow, by our tests."], "caution": "Some of these results are doubtful; see the notes after them.", "structure": {"cell": {"a": 7.519, "b": 5.612, "c": 9.753}, "sites": [["Rb", "4c", 0.1499, 0.25, 0.0862], ["Sr", "4c", -0.0002, 0.25, 0.6947], ["P", "4c", 0.2233, 0.25, 0.4164], ["O", "4c", 0.0187, 0.25, 0.4238], ["O", "4c", 0.2989, 0.25, 0.5647], ["O", "8d", 0.2139, 0.5232, 0.8397]], "relaxed_in": "r²SCAN", "before_relaxation": {"source": "a calculated one from the Materials Cloud three-dimensional crystals database, as copied in the data set Massive Atomic Diversity", "space_group": "Pnma", "cell": {"a": 7.476, "b": 5.598, "c": 9.709}, "sites": [["Rb", "4c", 0.1502, 0.25, 0.0858], ["Sr", "4c", 0.0003, 0.25, 0.6946], ["P", "4c", 0.2231, 0.25, 0.4166], ["O", "4c", 0.0159, 0.25, 0.4254], ["O", "4c", 0.3008, 0.25, 0.5664], ["O", "8d", 0.2141, 0.5209, 0.8387]]}}, "values": {"formation_energy_eV_per_atom": -2.874, "energy_above_hull_meV_per_atom": 0, "cohesive_energy_eV_per_atom": 5.34, "band_gap_eV": 6.06, "gap_is_direct": true, "least_direct_gap_eV": 6.06, "density_g_per_cm3": 4.33, "volume_Å3_per_atom": 14.7, "magnetic_order": "none", "dimensions_of_bonding": 3, "is_polar": false, "nearest_neighbours_Å": {"P–O": 1.54, "Sr–O": 2.58, "Rb–O": 2.77}, "neighbours": {"Rb": "10 O at 2.77 to 3.10 Å [1 more O at 3.44 Å]", "Sr": "9 O at 2.58 to 3.04 Å", "P": "4 O (1 at 1.54 and 3 at 1.55 Å)", "O1": "1 P at 1.54 Å, 3 Sr (1 at 2.65 and 2 at 3.04 Å) and 1 Rb at 2.77 Å", "O2": "1 P at 1.55 Å, 2 Sr at 2.58 and 2.79 Å and 3 Rb (2 at 2.84 and 1 at 3.02 Å)", "O3": "1 P at 1.55 Å, 2 Sr at 2.64 and 2.66 Å and 3 Rb (1 at 2.89, 1 at 2.96 and 1 at 3.10 Å)"}, "shortest_distances_of_other_pairs_Å": {"Sr–P": 3.19, "Rb–P": 3.21, "Rb–Sr": 3.7, "Sr–Sr": 3.91, "Rb–Rb": 3.97}, "lowest_mixture_of_other_formulas": [{"formula": "Sr3(PO4)2", "space_group": "R-3m", "share_of_atoms": 0.619, "formation_energy_eV_per_atom": -3.162, "structure_is_from": "the Materials Project"}, {"formula": "Rb3PO4", "space_group": "Pnma", "share_of_atoms": 0.381, "formation_energy_eV_per_atom": -2.357, "structure_is_from": "the Materials Project"}], "energy_above_that_mixture_meV_per_atom": -19}, "notes_on_the_results": {"notes": ["A learned potential took the relaxation's first steps, and DFT finished it. Its relaxation looked for no distortion of lower symmetry, except any that an order of spins or orbitals brings. A separate calculation of its harmonic phonons, in the same method, gave an imaginary mode. That may mean that the crystal would distort at 0 K. These values are for the structure as given.", "Through its 9 O, Sr shares faces with 2 Sr, edges with 2 Sr and 3 P, and corners with 2 Sr and 3 P. Through its 4 O, P shares edges with 3 Sr, and corners with 3 Sr. That count leaves out Rb.", "Learned potentials relaxed some other structures of this formula and put them higher, and DFT didn't calculate them, so one may still be lower. The nearest is in space group P2_1/m, and is estimated to lie about 40 meV per atom higher.", "The relaxed crystal is itself among the listed phases, one built by analogy with a form of KSrPO₄.", "No moments survive from a start with parallel spins.", "The band gap is direct, at Γ."]}, "run_times": {"relaxation_and_ground_state": ["The learned potential PET-MAD, first guess at the structure, which DFT may not use (28 atoms): 15 s on 4 vCPUs (AMD EPYC).", "r²SCAN single point (28 atoms, 24 k-points, spin-polarised): 28 s on 4 vCPUs (AMD EPYC).", "r²SCAN single point (28 atoms, 90 k-points): 11 s on 16 vCPUs (AMD EPYC).", "r²SCAN relaxation (28 atoms, 24 k-points, 5 steps): 16 s on 16 vCPUs (AMD EPYC).", "r²SCAN single point with band energies (28 atoms, 24 k-points, bands at 57 k-points): 11 s on 16 vCPUs (AMD EPYC).", "r²SCAN single point with band energies (28 atoms, 24 k-points, bands at 4 k-points): 17 s on 4 vCPUs (AMD EPYC).", "Together these used 14 vCPU-minutes."]}}